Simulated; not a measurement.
{"formula": "Rb2YPaSe4", "space_group": "P2/m", "property": "Bader charges", "method": {"name": "r²SCAN+rVV10, with Bader's analysis of the density", "program": "our DFT code", "known_error": "In our tests on over 100 crystals, our DFT code's and VASP's mean charges of an element differed by 0.01 e in the median, and by about 0.3 e at most, in perchlorates, where our DFT code's match a calculation with all the electrons."}, "notes": ["A Bader charge is not an oxidation state: in a salt it's usually smaller, and in an alloy it also counts how the atoms share the space.", "Our own script averages the atoms' charges, and gives any maximum of the density on a bond between two like atoms of a non-metal or metalloid to those atoms.", "Electrons between the atoms, as in an electride, count as an atom's unless the density has a maximum there.", "The values leave out spin–orbit coupling.", "The remaining notes are on the crystal's structure and ground state.", "Few compounds of Pa have been made, so a missing competing phase is likelier than usual.", "A partly filled 5f shell has several states in r²SCAN, and a calculation can end in one that is up to 0.1 eV per atom above the lowest, with another gap and another ranking of the magnetic orders.", "r²SCAN puts the filled 5f levels of protactinium too high and the empty ones too low, which can close a gap.", "r²SCAN+rVV10 can give a metal moments that are too large, or that the real one lacks, and can choose the wrong order."], "caution": "The crystal's structure or ground state is in some doubt; see the notes after the results.", "values": {"mean_charges_e": {"Rb": 0.78, "Y": 1.94, "Pa": 1.92, "Se": -1.35}, "mean_basin_volumes_Å3": {"Rb": 28.0, "Y": 15.7, "Pa": 23.2, "Se": 37.5}}, "structure": {"cell": {"a": 7.354, "b": 4.19, "c": 8.3, "beta": 106.8}, "sites": [["Rb", "1a", 0, 0, 0], ["Rb", "1e", 0.5, 0.5, 0], ["Y", "1f", 0, 0.5, 0.5], ["Pa", "1g", 0.5, 0, 0.5], ["Se", "2m", 0.2301, 0, 0.6998], ["Se", "2n", 0.2603, 0.5, 0.2968]], "relaxed_in": "r²SCAN+rVV10", "starting_structure": "a calculated one from the Alexandria database"}, "ground_state": {"method": "r²SCAN+rVV10", "program": "our DFT code", "energy_above_hull_meV_per_atom": 30, "magnetic_order": "antiferromagnetic"}, "notes_on_the_results": {"notes": ["The remaining notes are on the crystal's structure and ground state.", "The ground state's moments on protactinium are the spins alone, without the orbital moments that spin–orbit coupling brings. The real moments on protactinium, and their order, may be quite different, or they may vanish."]}, "run_times": {"this_property": ["Our DFT code, r²SCAN+rVV10 single point with Bader charges (16 atoms, 180 k-points, spin-polarised): 3.0 min on 16 vCPUs (Intel Xeon)."]}}